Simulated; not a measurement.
{"capacitor": "A film of wurtzite AlN (0001), 8 cation planes thick, at the polar bulk's lattice, between Pt(001) electrodes", "model": "It's a periodic stack at 0 K, which starts as one domain with abrupt, coherent interfaces, though the search may move their outermost anions. One slab of the electrode joins the film's top to the next image's bottom, which shorts the capacitor. The cell's area is 58.3 Å², each plane has 7 of the film's cations, and the electrodes are strained onto it. Unless a change is named, the film starts stoichiometric, in whole bilayers. Polarisation is counted from the flat, layered form's, so it points to the metal-polar face.", "method": "Plane-wave PAW DFT in VASP 6.6.1 at 520 eV, with 3 irreducible k-points, Gaussian smearing of 0.15 eV and no spin. For each face the learned potential PET-MAD proposed structures, from a basin-hopping search of the registry and the outermost atoms' places, at one orientation of the electrode. Where it found several low ones, they were ranked by three DFT steps each, in a film of 6 cation planes whose middle was held as in the bulk. The whole stack's atoms and its third cell vector were then relaxed in r²SCAN+rVV10, with PET-MAD proposing the steps. Every other method is a single point on that structure. A barrier is the distance from the Fermi level to the film's band edge, extrapolated to its outermost cations along the straight line of the electrostatic potential at its middle's atoms, whose slope is the field. In a polar (001) fluorite that line is fitted with a tail from each face, which falls to 31% a plane, so its field is the one that the middle would have without the faces' distortions. r²SCAN+rVV10's edges are those of a crystal that repeats the film's middle, on a Γ-centred mesh and without spin–orbit coupling. Each other method's edges are those, moved by its difference from r²SCAN+rVV10 in the bulk. r²SCAN+rVV10, PBEsol, LDA and RPBE, whose gaps are too small, are each self-consistent in the whole stack, as is TASK, whose gap is wider. The values with HSE06's edges keep r²SCAN+rVV10's potential and Fermi level in the stack. The polarisation is the Berry phase of the crystal that repeats the middle, and the displacement field adds the electrons' response to the film's field, by PBEsol's optical permittivity. A layer's offset is null where it lacks a fifth or more of the bulk's anions. A contact is a pair within 1.2 times the sum of its covalent radii, and isn't a bond where anions lie between two metals.", "known_errors": "These ideal interfaces miss our marks against measured ones, which are rough, oxidised and full of defects. Our 52 barriers with HSE06's edges are a mean of 0.6 eV (28%) off, counting three that we couldn't calculate as wholly wrong, and their changes between electrodes 0.47 eV (94%), with 71% of signs right. In GaN the Fermi level always came out too near the valence band, by up to 1.2 eV. In our own tests, HSE06 in the whole stack differed from its edges alone by a mean of 0.15 eV, and by up to 0.7 (25%). An electrode twice as thick moved two stacks' barriers by up to 0.07 eV (3%), and Quantum ESPRESSO matched VASP's PBEsol barriers to a mean of 0.01 eV (under 1%). The barriers' changes on switching also miss our mark. Eight are a mean of 0.7 eV (130%) from measured ones, which is worse than guessing no change. SrRuO₃'s screening length on BaTiO₃ is 2.1 and 3.4 times two measured ones. An electrode twice as thick moved two stacks' changes by 0.05 eV (14 and 10%). Faces of nearly the same energy can have very different barriers, and the search can miss a lower one. Between HfO₂, Hf₀.₅Zr₀.₅O₂ and ZrO₂ on one electrode, beyond the usual shift between those films, 30% of the barriers differed by over 0.25 eV (14% of their mean), and the worst by 2.5 eV, which can reverse the change on switching. So such a difference may come from the face that was found, and not from the film or electrode.", "numerical_checks": "The relaxation took 9 DFT points, and left a largest force of 0.024 eV/Å. A single point with spin ended with no moment over 0.05 µB. A finer k-mesh moves PBEsol's barriers by up to 0.023 eV (0.5% of its gap), and the voltage across the film from 0.140 to 0.131 V (by 6%).", "the_film's_bulk": {"lattice": "stress-free", "atoms_in_its_cell": 4, "that_cell's_r²SCAN+rVV10_edges_A": [3.101, 3.101, 4.968], "angles_deg": [90.0, 90.0, 120.0], "gaps_eV": {"r²SCAN+rVV10": 4.93, "PBEsol": 4.22, "LDA": 4.32, "RPBE": 4.34, "TASK": 6.01, "HSE06": 5.67}, "the_polar_phase's_r²SCAN+rVV10_polarisation_across_the_film_uC_per_cm2": 135.2, "its_PBEsol_optical_permittivity": 4.7}, "the_electrodes": {"crystal": "fcc Pt", "face": "Pt(001)", "r²SCAN+rVV10_bulk_a_b_c_A": [3.935, 3.935, 3.935], "principal_strains_to_fit_the_film_percent": [-2.5, -3.5], "atomic_planes": 5, "atoms_in_its_first_plane": {"Pt": 8}}, "on_switching": {"about": "The downward state is the upward one inverted. Each polarity has its own lowest interfaces, so these include any change in their bonding or registry, which a real electrode may not follow. The effective screening length is ε₀ times the barrier's change over the displacement field's, and is negative where that bonding outweighs the imperfect screening.", "either_electrode": {"electron_barrier_with_the_polarisation_pointing_away_less_towards_it_eV": {"r²SCAN+rVV10": -0.17, "PBEsol": -0.14, "LDA": -0.12, "RPBE": -0.15, "TASK": -0.2, "the_methods_agree_in_sign": "yes", "PBEsol_on_a_finer_k-mesh": -0.13}, "r²SCAN+rVV10_effective_screening_length_A": -0.006}}, "polarised_upwards": {"outcome": "It stays polar, with 100% of the bulk's polarisation across its middle.", "between_the_outermost_cation_planes_A": 17.44, "barriers_at_the_bottom_and_top_eV": {"HSE06's edges on r²SCAN+rVV10's line-up": {"for_electrons": [3.54, 3.71], "for_holes": [2.14, 1.96]}, "r²SCAN+rVV10": {"for_electrons": [3.45, 3.62], "for_holes": [1.49, 1.31]}, "PBEsol": {"for_electrons": [2.94, 3.08], "for_holes": [1.28, 1.14]}, "LDA": {"for_electrons": [3.05, 3.17], "for_holes": [1.28, 1.16]}, "RPBE": {"for_electrons": [3.0, 3.15], "for_holes": [1.34, 1.19]}, "TASK": {"for_electrons": [4.35, 4.55], "for_holes": [1.66, 1.46]}, "PBEsol_on_a_finer_k-mesh": {"for_electrons": [2.97, 3.1], "for_holes": [1.26, 1.13]}}, "upward_field_in_the_film_MV_per_cm": {"r²SCAN+rVV10": 1.0, "PBEsol": 0.8, "LDA": 0.7, "RPBE": 0.9, "TASK": 1.1}, "r²SCAN+rVV10_in_the_middle": {"upward_polarisation_of_its_structure_at_no_field_uC_per_cm2": 135.6, "upward_displacement_field_uC_per_cm2": 136.0, "strain_across_the_film_percent": 0.0}, "r²SCAN+rVV10_cation_planes_from_the_bottom": {"height_A": [0.0, 2.49, 4.98, 7.46, 9.95, 12.43, 14.92, 17.44], "cations'_offset_above_their_layer's_anions_A": [0.51, 0.59, 0.59, 0.59, 0.59, 0.59, 0.59, 0.62], "that_offset_in_the_bulk_A": [0.59, 0.59, 0.59, 0.59, 0.59, 0.59, 0.59, 0.59], "states_at_the_Fermi_level_per_eV_and_cation": [0.0088, 0.0013, 0.00013, 2.5e-05, 7.8e-05, 0.00049, 0.0041, 0.01], "cations'_mean_Bader_charge_e": [2.4, 2.4, 2.4, 2.4, 2.4, 2.4, 2.4, 2.34]}, "r²SCAN+rVV10_interfaces": {"bottom": {"outermost_cations_to_the_electrode's_first_plane_A": 2.58, "that_plane's_buckling_A": 0.4, "outermost_non-metals'_heights_beyond_those_cations_A": {"N": [0.48, 0.48, 0.49, 0.49, 0.53, 0.56, 0.56]}, "contacts_from_the_film_to_the_electrode": [{"pair": "N–Pt", "per_nm2": 12.0, "shortest_and_mean_A": [2.07, 2.11]}, {"pair": "Al–Pt", "per_nm2": 13.7, "shortest_and_mean_A": [2.75, 2.9]}], "Bader_charge_of_the_electrode's_nearer_half_e_per_nm2": 1.23, "outermost_non-metals'_mean_Bader_charges_e": {"N": -1.95}, "search": "PET-MAD relaxed 192 structures, and DFT tried 2. In J/m² over the chosen one they had 0.01, 0.00 in r²SCAN+rVV10, roughly, and -0.01, 0.00 on PET-MAD."}, "top": {"outermost_cations_to_the_electrode's_first_plane_A": 2.37, "that_plane's_buckling_A": 0.15, "outermost_non-metals'_heights_beyond_those_cations_A": {"N": [-0.64, -0.63, -0.63, -0.62, -0.62, -0.62, -0.61]}, "contacts_from_the_film_to_the_electrode": [{"pair": "Al–Pt", "per_nm2": 17.2, "shortest_and_mean_A": [2.48, 2.62]}], "Bader_charge_of_the_electrode's_nearer_half_e_per_nm2": -6.64, "outermost_non-metals'_mean_Bader_charges_e": {"N": -2.36}, "search": "Of 192 structures relaxed on PET-MAD, no other was distinct and low enough to try in DFT."}}, "r²SCAN+rVV10_structure": {"formula": "N56Al56Pt40", "cell_A": [[0.0, 5.371, 0.0], [-10.852, 2.685, 0.0], [0.183, 0.354, 30.664]], "only_these_atoms_are_printed": "those from 0.7 Å inside the outermost cations' planes to 3.7 Å outside", "atoms_x_y_z_A": "Pt -1.62 3.54 -2.91; Pt -1.61 0.85 -2.60; Pt -4.39 6.22 -2.55; Pt -9.69 3.55 -2.55; Pt -9.90 6.24 -2.51; Pt -4.18 3.54 -2.51; Pt -6.91 3.55 -2.51; Pt -7.17 6.24 -2.50; N -3.24 3.53 -0.56; N -0.01 3.53 -0.56; N -1.62 0.83 -0.53; N -9.40 3.53 -0.49; N -4.70 6.21 -0.49; N -6.33 3.53 -0.48; N -7.77 6.21 -0.48; Al -1.62 2.64 -0.11; Al -0.08 5.31 0.00; Al -3.17 5.31 0.00; Al -9.34 5.31 0.02; Al -4.76 2.62 0.02; Al -7.85 2.62 0.04; Al -6.25 5.31 0.04; N -0.08 5.31 16.80; N -7.83 2.63 16.81; N -3.17 5.31 16.81; N -4.73 2.63 16.82; N -6.27 5.32 16.82; N -1.63 2.62 16.82; N -9.38 5.31 16.83; Al -9.38 3.51 17.41; Al -1.62 0.82 17.41; Al -6.28 3.52 17.43; Al -4.72 6.21 17.43; Al -7.83 6.22 17.46; Al -3.17 3.53 17.46; Al -0.08 3.54 17.47; Pt -1.44 3.91 19.71; Pt -9.58 6.59 19.75; Pt -4.17 3.90 19.80; Pt -6.87 6.58 19.81; Pt -4.17 1.21 19.84; Pt -6.87 3.89 19.84; Pt -1.45 1.22 19.85; Pt -9.58 3.90 19.86"}}, "run_times": ["r²SCAN+rVV10 relaxation of the film's bulk crystal in VASP (4 atoms): 126 s on 32 vCPUs (AMD EPYC).", "r²SCAN+rVV10, PBEsol, LDA, RPBE, TASK band edges of the film's bulk crystal in VASP (4 atoms): 22 s on 32 vCPUs (AMD EPYC).", "HSE06 band edges of the film's bulk crystal in VASP (4 atoms): 49 s on 32 vCPUs (AMD EPYC).", "r²SCAN+rVV10 Berry phases and PBEsol optical permittivity of the film's bulk crystal in VASP (4 atoms): 206 s on 32 vCPUs (Intel Xeon).", "r²SCAN+rVV10 relaxation of an electrode's bulk crystal in VASP (4 atoms): 309 s on 16 vCPUs (AMD EPYC).", "search for an interface's structure with the learned potential PET-MAD, 2 runs (96 atoms): 446 to 577 s each on 32 vCPUs (AMD EPYC).", "first relaxation of a capacitor with the learned potential PET-MAD, 3 runs (124 to 152 atoms): 16 to 22 s each on 8 vCPUs (AMD EPYC).", "r²SCAN+rVV10 relaxation of a capacitor in VASP, with steps from PET-MAD, 4 runs (124 to 152 atoms): 798 to 3,186 s each on 32 vCPUs (AMD EPYC, Intel Xeon).", "r²SCAN+rVV10 single point of a capacitor in VASP, with Bader charges by critic2 (152 atoms): 619 s on 32 vCPUs (Intel Xeon).", "PBEsol, LDA, RPBE single points of a capacitor in VASP (152 atoms): 718 s on 32 vCPUs (AMD EPYC).", "PBEsol single point of a capacitor in VASP (152 atoms): 573 s on 32 vCPUs (AMD EPYC).", "r²SCAN+rVV10 single point of a capacitor with spin in VASP (152 atoms): 1,598 s on 32 vCPUs (Intel Xeon).", "TASK single point of a capacitor in VASP (152 atoms): 916 s on 32 vCPUs (AMD EPYC).", "r²SCAN+rVV10 band edges and Berry phase of a crystal that repeats the film's middle in VASP (4 atoms): 49 s on 32 vCPUs (AMD EPYC)."]}